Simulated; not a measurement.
{"formula": "Na4V2O7", "space_group": "C2/m", "property": "refractive index and optical absorption", "method": {"name": "r²SCAN by independent particles, moved to HSE06's gap, without excitons, local fields, phonons or spin–orbit coupling", "program": "dft", "known_error": "In our tests on 54 crystals with direct gaps over 1.2 eV, it missed the refractive index measured below the gap by 3% on average, while Abbe numbers were about a quarter too high, and absorption near the edge was often only half the measured."}, "notes": ["The onsets share the error of HSE06's gap. In our tests on 35 oxides of early transition metals to which it gave over 4 eV, HSE06's gap was always wider than the measured one, mostly an edge of absorption, by 1.0 eV on average.", "The remaining notes are on the crystal's structure and ground state.", "In a chromate or an alkali metal's vanadate, the gap in r²SCAN can be too wide, as four were by 15 to 23% in our tests."], "values": {"refractive_index_at_long_wavelengths": 1.79, "electronic_permittivity": 3.22, "refractive_index_at_589_nm": 1.84, "refractive_index_at_589_nm_by_polarisation": {"at 37° from c": 1.76, "along b": 1.87, "at 29° from a": 1.88}, "birefringence_at_long_wavelengths": 0.11, "birefringence_at_589_nm": 0.115, "abbe_number": 26, "onset_of_direct_absorption_at_1_per_μm_eV": 5.01, "onset_above_band_gap_eV": 0.09, "onset_of_direct_absorption_at_10_per_μm_eV": 5.14, "direct_absorption_at_589_nm_per_μm": 0, "efficiency_of_an_ideal_solar_cell_0.5_μm_thick_by_direct_absorption_percent": 0.0}, "structure": {"cell": {"a": 9.749, "b": 5.753, "c": 6.543, "beta": 97.72}, "sites": [["Na", "2a", 0, 0, 0], ["Na", "2c", 0, 0, 0.5], ["Na", "4i", 0.3081, 0, 0.3139], ["V", "4i", 0.3567, 0, 0.7949], ["O", "2b", 0, 0.5, 0], ["O", "4i", 0.2003, 0, 0.8758], ["O", "8j", 0.1236, 0.2621, 0.3469]], "relaxed_in": "r²SCAN", "starting_structure": "a guess, made by putting other elements into another crystal's structure, and relaxing or resizing it with learned potentials"}, "ground_state": {"method": "r²SCAN", "program": "dft", "energy_above_hull_meV_per_atom": 35, "magnetic_order": "none"}, "notes_on_the_results": {"notes": ["Every transition is moved up by 1.21 eV, which makes the least direct gap 5.01 eV, as in HSE06. The band gap in HSE06 is 4.91 eV, and without phonons nothing is absorbed between the two.", "The transition across r²SCAN's least direct gap, at Γ, is weak: its Kane energy 2|p|²/m is 0.59 eV, as a mean over polarisations. The first transition at that point whose mean Kane energy is 1 eV or more lies 2.50 eV higher.", "Some polarisation reaches 1 per μm at 5.01 eV, and at 5.12 eV all of them do, a spread of 0.11 eV. The first polarisation lies at 9° from c and the last at 22° from a, 85° apart.", "Up to 12 eV, the mean ε₂, smoothed by 0.1 eV, has peaks of 4.5 at 5.5 eV, 3.7 at 6.5 eV, 5.2 at 8.6 eV and 5.3 at 10.0 eV.", "The remaining notes are on the crystal's structure and ground state.", "The crystal lies 35 meV per atom above another structure of this formula, one from the Materials Project in space group C2/c."]}, "run_times": {"this_property": ["HSE06 single point with band energies (13 atoms, 36 k-points, bands at 5 k-points): 19 s on 16 vCPUs (Intel Xeon).", "r²SCAN single point with independent-particle optics (13 atoms, 100 k-points, 102 bands, k·p interpolation between the k-points): 64 s on 4 vCPUs (Intel Xeon).", "r²SCAN single point with independent-particle optics (13 atoms, 100 k-points, 1 k-point for the optics, 33 empty bands): 24 s on 4 vCPUs (Intel Xeon).", "Together these used 11 vCPU-minutes."]}}